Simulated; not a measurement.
{"formula": "TaMnZn", "space_group": "R-3m", "property": "relaxed structure and formation energy", "method": {"name": "r²SCAN", "program": "dft", "known_error": "On magnetic metals in our tests, it missed measured formation enthalpies by 0.08 eV per atom and volumes by 2% on average. Its competing phases and elements may have used any of our builds. Put on one zero, their energies agreed within 0.13 meV per atom in nine of ten, but about one magnetic run in fifty ended in another state."}, "notes": ["A learned potential took the relaxation's first steps, and DFT finished it. No distortion of lower symmetry was looked for, except any that an order of spins or orbitals brings, so the crystal may be unstable against one.", "The values with spin–orbit coupling rest on a further run, with no atom moved and the spins started along c. All the others leave it out.", "The hull is built from a list of measured and predicted phases of these elements, in the same method. Most of those were relaxed by a learned potential and then loosely by DFT, which in a few left the potential's cell as it was.", "In our tests the cohesive energies of 22 transition metals missed by 0.4 eV per atom on average, and a compound carries its elements' errors in proportion.", "The states at the Fermi level are averaged over about 0.1 eV.", "A label such as Ta1 counts that element's sites, in the structure's order.", "The formation energy is relative to bcc Ta, antiferromagnetic δ-Mn (lower in r²SCAN than its usual form) and hcp Zn.", "Our list of phases has no other structure of this formula, so none was compared.", "A non-collinear magnetic order, of which none was calculated, may be lower.", "r²SCAN can give a metal moments that are too large, or that the real one lacks, and can choose the wrong order."], "caution": "Some of these results are doubtful; see the notes after them.", "structure": {"cell": {"a": 4.979, "c": 36.421}, "sites": [["Ta", "6c", 0, 0, 0.238], ["Ta", "6c", 0, 0, 0.3212], ["Ta", "6c", 0, 0, 0.4547], ["Mn", "18h", 0.1644, 0.8356, 0.6113], ["Zn", "3a", 0, 0, 0], ["Zn", "6c", 0, 0, 0.1112], ["Zn", "9d", 0.5, 0, 0.5]], "relaxed_in": "r²SCAN", "before_relaxation": {"source": "a calculated one from the Alexandria database", "space_group": "R-3m", "cell": {"a": 4.882, "c": 36.695}, "sites": [["Ta", "6c", 0, 0, 0.239], ["Ta", "6c", 0, 0, 0.3193], ["Ta", "6c", 0, 0, 0.4545], ["Mn", "18h", 0.1587, 0.8413, 0.6119], ["Zn", "3a", 0, 0, 0], ["Zn", "6c", 0, 0, 0.1095], ["Zn", "9d", 0.5, 0, 0.5]]}}, "values": {"formation_energy_eV_per_atom": -0.104, "energy_above_hull_meV_per_atom": 33, "cohesive_energy_eV_per_atom": 4.32, "band_gap_eV": 0.0, "states_at_fermi_level_per_eV_per_atom": 0.6, "unenhanced_sommerfeld_coefficient_mJ_per_K2_per_mol_of_atoms": 1.41, "density_g_per_cm3": 11.52, "volume_Å3_per_atom": 14.48, "magnetic_order": "antiferromagnetic", "kind_of_order_is_decided_in_this_method": true, "net_moment_μB_per_formula_unit": 0.0, "formation_energy_with_spin_orbit_eV_per_atom": -0.106, "band_gap_with_spin_orbit_eV": 0.0, "states_at_fermi_level_with_spin_orbit_per_eV_per_atom": 0.6, "dimensions_of_bonding": 3, "is_polar": false, "nearest_neighbours_Å": {"Mn–Mn": 2.46, "Zn–Zn": 2.48, "Mn–Zn": 2.49, "Ta–Mn": 2.79}, "neighbours": {"Ta1": "6 Mn at 2.88 Å, 6 Zn (3 at 2.93 and 3 at 2.97 Å) and 4 Ta at 3.03 Å", "Ta2": "9 Mn (3 at 2.84 and 6 at 2.95 Å), 3 Zn at 2.91 Å and 4 Ta (3 at 3.01 and 1 at 3.03 Å)", "Ta3": "3 Mn at 2.79 Å, 9 Zn (3 at 2.90 and 6 at 2.99 Å) and 4 Ta (3 at 3.03 and 1 at 3.30 Å)", "Mn": "4 Mn (2 at 2.46 and 2 at 2.52 Å), 2 Zn at 2.49 and 2.50 Å and 6 Ta at 2.79 to 2.95 Å [icosahedron]", "Zn1": "6 Mn at 2.49 Å and 6 Ta at 2.91 Å [icosahedron]", "Zn2": "3 Zn at 2.48 Å, 3 Mn at 2.50 Å and 6 Ta (3 at 2.90 and 3 at 2.93 Å) [icosahedron]", "Zn3": "6 Zn (2 at 2.48 and 4 at 2.49 Å) and 6 Ta (2 at 2.97 and 4 at 2.99 Å) [icosahedron]"}, "lowest_mixture_of_other_formulas": [{"formula": "TaMn", "space_group": "Pm-3m", "share_of_atoms": 0.444, "formation_energy_eV_per_atom": -0.131, "structure_is_by_analogy": true}, {"formula": "TaZn2", "space_group": "P6_3/mmc", "share_of_atoms": 0.333, "formation_energy_eV_per_atom": -0.16, "structure_is_from": "the Materials Project"}, {"formula": "MnZn", "space_group": "Pm-3m", "share_of_atoms": 0.222, "formation_energy_eV_per_atom": -0.111, "structure_is_from": "the Materials Project"}], "energy_above_that_mixture_meV_per_atom": 33}, "notes_on_the_results": {"notes": ["In its magnetic order, a distortion strains the crystal by up to 0.5% and shifts atoms by up to 0.03 Å, which is averaged out in the structure that is given."]}, "run_times": {"relaxation_and_ground_state": ["The learned potential PET-OMat, first guess at the structure, which DFT may not use (18 atoms): 9 s on 4 vCPUs (Intel Xeon).", "r²SCAN single point (18 atoms, 49 k-points, spin-polarised): 31 s on 4 vCPUs (Intel Xeon).", "r²SCAN single point, 3 runs (18 atoms, spin-polarised, light settings): from 11 s (144 k-points) to 22 s (121 k-points) on 16 vCPUs, summing to 51 s.", "r²SCAN relaxation, 7 runs (spin-polarised): from 20 s (18 atoms, 169 k-points, 5 steps) to 1.9 min (36 atoms, 80 k-points, 7 steps) on 16 vCPUs, summing to 7.3 min.", "r²SCAN single point, 2 runs (18 atoms): 13 s (144 k-points, light settings) and 25 s (49 k-points, spin-polarised) on 4 vCPUs (Intel Xeon).", "r²SCAN single point, 26 runs (spin-polarised): from 8 s (18 atoms, 200 k-points, light settings) to 95 s (18 atoms, 400 k-points) on 16 vCPUs, summing to 14 min.", "r²SCAN single point with band energies (36 atoms, 200 k-points, bands at 127 k-points, spin-polarised): 93 s on 16 vCPUs (AMD EPYC).", "r²SCAN single point with density of states (36 atoms, 36 k-points, 288-point k-mesh for the density of states, spin-polarised): 47 s on 16 vCPUs (AMD EPYC).", "r²SCAN+SOC single point with density of states (36 atoms, 36 k-points, 288-point k-mesh for the density of states): 5.5 min on 16 vCPUs (AMD EPYC).", "Together these used 8.0 vCPU-hours."]}}